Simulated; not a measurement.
{"formula": "MgPd3Sn", "space_group": "C2/c", "property": "relaxed structure and formation energy", "method": {"name": "r²SCAN", "program": "dft", "known_error": "On alloys and other crystals with few anions or none in our tests, it missed measured formation enthalpies by 0.05 eV per atom and volumes by 1.5% on average. Its competing phases and elements may have used any of our builds. Put on one zero, their energies agreed within 0.13 meV per atom in nine of ten, but about one magnetic run in fifty ended in another state."}, "notes": ["The values with spin–orbit coupling rest on a further run, with no atom moved. All the others leave it out.", "The hull is built from a list of measured and predicted phases of these elements, in the same method. Most of those were relaxed by a learned potential and then loosely by DFT, which in a few left the potential's cell as it was.", "In our tests the cohesive energies of 22 transition metals missed by 0.4 eV per atom on average, and a compound carries its elements' errors in proportion.", "The states at the Fermi level are averaged over about 0.1 eV.", "A label such as Pd1 counts that element's sites, in the structure's order.", "The formation energy is relative to hcp Mg, fcc Pd (ferromagnetic in r²SCAN, unlike the real metal; the moments lower that metal by about 10 meV per Pd atom) and grey Sn.", "r²SCAN puts grey tin, the reference for Sn, about 0.1 eV per atom too far below white tin, the metal (against the real difference in Mehl et al., arXiv:2010.07168). So a metal's formation energy can be about 0.1 eV too high for each Sn atom, as our fit to measured intermetallics also finds, with a wide scatter. That changes its energy above the hull only where elemental Sn is a competing phase."], "values": {"formation_energy_eV_per_atom": -0.609, "energy_above_hull_meV_per_atom": 33, "cohesive_energy_eV_per_atom": 4.06, "band_gap_eV": 0.0, "states_at_fermi_level_per_eV_per_atom": 0.31, "unenhanced_sommerfeld_coefficient_mJ_per_K2_per_mol_of_atoms": 0.74, "density_g_per_cm3": 9.43, "volume_Å3_per_atom": 16.28, "magnetic_order": "none", "formation_energy_with_spin_orbit_eV_per_atom": -0.603, "band_gap_with_spin_orbit_eV": 0.0, "states_at_fermi_level_with_spin_orbit_per_eV_per_atom": 0.32, "dimensions_of_bonding": 3, "is_polar": false, "nearest_neighbours_Å": {"Mg–Pd": 2.68, "Pd–Sn": 2.68}, "neighbours": {"Mg": "9 Pd (4 at 2.68, 4 at 2.82 and 1 at 3.06 Å) and 5 Sn (3 at 3.25 and 2 at 3.27 Å)", "Pd1": "3 Sn (2 at 2.68 and 1 at 3.05 Å), 2 Mg at 2.68 Å and 5 Pd (4 at 2.85 and 1 at 2.99 Å)", "Pd2": "4 Sn at 2.82 Å, 4 Mg at 2.82 Å and 6 Pd at 2.99 to 3.27 Å", "Pd3": "3 Mg (2 at 2.68 and 1 at 3.06 Å), 2 Sn at 2.68 Å and 5 Pd (4 at 2.85 and 1 at 3.00 Å)", "Sn": "9 Pd (4 at 2.68, 4 at 2.82 and 1 at 3.05 Å) and 5 Mg (3 at 3.25 and 2 at 3.27 Å)"}, "lowest_mixture_of_other_formulas": [{"formula": "Mg2Pd5Sn", "space_group": "Pbam", "share_of_atoms": 0.533, "formation_energy_eV_per_atom": -0.673, "structure_is_from": "Alexandria"}, {"formula": "MgPd2Sn", "space_group": "Fm-3m", "share_of_atoms": 0.267, "formation_energy_eV_per_atom": -0.666, "structure_is_from": "the Materials Project"}, {"formula": "Pd2Sn", "space_group": "Pnma", "share_of_atoms": 0.2, "formation_energy_eV_per_atom": -0.528, "structure_is_from": "the Materials Project"}], "energy_above_that_mixture_meV_per_atom": 33}, "structure": {"cell": {"a": 4.61, "b": 15.349, "c": 4.603, "beta": 90.32}, "sites": [["Mg", "4e", 0, 0.1443, 0.25], ["Pd", "4e", 0, 0.5546, 0.25], ["Pd", "4e", 0, 0.7497, 0.25], ["Pd", "4e", 0, 0.945, 0.25], ["Sn", "4e", 0, 0.3559, 0.25]], "relaxed_in": "r²SCAN", "before_relaxation": {"source": "a calculated one from the Alexandria database", "space_group": "C2/c", "cell": {"a": 4.677, "b": 15.351, "c": 4.675, "beta": 95.34}, "sites": [["Mg", "4e", 0, 0.144, 0.25], ["Pd", "4e", 0, 0.5547, 0.25], ["Pd", "4e", 0, 0.7498, 0.25], ["Pd", "4e", 0, 0.9448, 0.25], ["Sn", "4e", 0, 0.3563, 0.25]]}}, "notes_on_the_results": {"notes": ["DFT reaches this structure both by itself and after a learned potential has taken the relaxation's first steps. No distortion of lower symmetry was looked for, except any that an order of spins or orbitals brings, so the crystal may be unstable against one.", "The crystal's structure is within 0.1 Å of space group Cmcm.", "No other structure of this formula was found to lie lower.", "No lower state came from starting with parallel spins."]}, "run_times": {"relaxation_and_ground_state": ["The learned potential PET-MAD, first guess at the structure, which DFT may not use (10 atoms): 13 s on 4 vCPUs (AMD EPYC).", "r²SCAN single point, 3 runs (10 atoms): from 14 s (224 k-points, light settings) to 18 s (60 k-points, spin-polarised) on 4 vCPUs (AMD EPYC), summing to 49 s.", "r²SCAN single point, 2 runs (10 atoms, 224 k-points, spin-polarised, light settings): 9 to 11 s each on 16 vCPUs (AMD EPYC).", "r²SCAN relaxation, 4 runs (10 atoms): from 10 s (108 k-points, 5 steps) to 32 s (600 k-points, 6 steps) on 16 vCPUs (AMD EPYC), summing to 71 s.", "r²SCAN single point with band energies (10 atoms, 280 k-points, bands at 399 k-points): 18 s on 16 vCPUs (AMD EPYC).", "r²SCAN single point with density of states (10 atoms, 135 k-points, 1,080-point k-mesh for the density of states): 8 s on 16 vCPUs (AMD EPYC).", "r²SCAN+SOC single point with density of states (10 atoms, 135 k-points, 1,080-point k-mesh for the density of states): 48 s on 16 vCPUs (AMD EPYC).", "Together these used 48 vCPU-minutes."]}}